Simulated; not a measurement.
{"formula": "Rb3TiCl6", "space_group": "C2/c", "property": "orbital make-up of the electronic states", "method": {"name": "r²SCAN+U+rVV10 (U = 1.4 eV on Ti), with Löwdin's projections of the states", "program": "our DFT code", "known_error": "In our tests on eleven compounds of Cr to Ni, VASP's U, which acts on other orbitals than our DFT code's, gave the d states 1 to 9 points more of the valence edge, in one made the lowest empty state another band's, and moved the d states' centre up by up to 0.4 eV and the anion's p down by up to 0.6 in the five where those were compared, while another choice of orbitals often changes a share by 10 to 60% of itself."}, "notes": ["Our DFT code projects the states on free atoms' orbitals, made orthogonal by Löwdin's method, and our own script averages over energy, so counts and shares are approximate.", "A shell's centre is the mean energy of the middle 80% of its filled states, over all its element's atoms, and its marks are the means around their 10% and 90% points. Its count includes its share of the bonds, so a formally empty shell has one too.", "Energies are from the valence-band top, and states are counted down to −17 eV. A shell may have gaps between its marks, so its centre is a mean and needn't be a level. Weight in a distant band can pull a mark far out, and the centre too.", "The U lowers the filled states of the shell that it acts on and raises the empty ones, so these figures depend on its size.", "The shares of the highest filled and the lowest empty state are means over any states that are degenerate with them. Those within 0.3 eV can differ, since a flatter band nearby can outweigh that state.", "The rest of the states lies in shells that aren't named, such as most elements' outer s, or in no orbital, as between the atoms. Most metals' empty p shells aren't projected on, so their neighbours' counts and shares take in part of that weight.", "These states are calculated without spin–orbit coupling, which would split Rb 4p.", "The remaining notes are on the crystal's structure and ground state.", "In our tests on five chlorides and bromides, the gap in r²SCAN with a U was up to 1.5 eV too narrow.", "r²SCAN+U+rVV10 can choose the wrong magnetic order, or give one to a crystal that really has none.", "A U can give moments to a compound with one d electron that really has none, as it does the metal SrVO₃, and VO₂, whose ions really pair."], "caution": "The crystal's structure or ground state is in some doubt; see the notes after the results.", "values": {"filled_shells": {"Rb 4p": {"electrons_per_atom": 6.0, "centre_eV": -10.17, "lower_mark_eV": -10.3, "upper_mark_eV": -10.0}, "Ti 3d": {"electrons_per_atom": 2.4, "centre_eV": null, "lower_mark_eV": null, "upper_mark_eV": 0.0}, "Cl 3p": {"electrons_per_atom": 5.6, "centre_eV": -2.86, "lower_mark_eV": -3.9, "upper_mark_eV": -1.9}}, "shares_within_0.3_eV_of_the_valence_band_top_percent": {"Ti 3d": 78, "Cl 3p": 20, "the rest": 2}, "shares_within_0.3_eV_of_the_conduction_band_bottom_percent": {"Ti 3d": 87, "Cl 3p": 10, "the rest": 3}, "shares_of_the_highest_filled_state_percent": {"Ti 3d": 76, "Cl 3p": 22, "the rest": 1}, "shares_of_the_lowest_empty_state_percent": {"Ti 3d": 88, "Cl 3p": 8, "the rest": 4}, "other_spins_edge_below_the_valence_band_top_eV": 1.67, "other_spins_edge_above_the_conduction_band_bottom_eV": 0.61, "top_and_bottom_have_opposite_spins": false}, "structure": {"cell": {"a": 25.073, "b": 7.639, "c": 12.23, "beta": 100.02}, "sites": [["Rb", "8f", 0.0508, 0.2541, 0.9311], ["Rb", "8f", 0.1543, 0.3173, 0.6463], ["Rb", "8f", 0.1616, 0.188, 0.2975], ["Ti", "4c", 0.25, 0.25, 0], ["Ti", "4e", 0, 0.215, 0.25], ["Cl", "8f", 0.0564, 0.2194, 0.429], ["Cl", "8f", 0.0555, 0.4449, 0.1823], ["Cl", "8f", 0.0565, 0.0211, 0.6905], ["Cl", "8f", 0.1743, 0.4434, 0.9215], ["Cl", "8f", 0.1815, 0.0444, 0.034], ["Cl", "8f", 0.2498, 0.1163, 0.8166]], "relaxed_in": "r²SCAN+U+rVV10 (U = 1.4 eV on Ti)", "starting_structure": "a calculated one from the Materials Cloud three-dimensional crystals database, as copied in the data set Massive Atomic Diversity"}, "ground_state": {"method": "r²SCAN+U+rVV10", "program": "our DFT code", "energy_above_hull_meV_per_atom": 0, "magnetic_order": "ferromagnetic", "kind_of_order_is_decided_in_this_method": false}, "notes_on_the_results": {"notes": ["Part of Ti 3d lies far down, among the s bands, which pull its lower mark down to −7.0 eV, and can pull its centre too, which comes out at −2.49 eV, so neither is given as a value.", "The highest energy at which Rb 4p holds most of the states is −9.95 eV, and the next band begins 5.15 eV above that.", "The remaining notes are on the crystal's structure and ground state.", "The magnetic order is undecided, since the lowest states are too close to rank with confidence.", "The gap depends on the order: in r²SCAN+U+rVV10 and on the same k-points, another state, with opposed spins and no net moment, has a gap that is 0.08 eV wider.", "The electrons with a U may settle in several states, and this is the lowest that a search found in this cell."]}, "run_times": {"this_property": ["Our DFT code, r²SCAN+U+rVV10 single point with density of states (40 atoms, 48 k-points, 320-point k-mesh for the density of states, spin-polarised): 8.8 min on 16 vCPUs (AMD EPYC)."]}}